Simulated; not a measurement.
{"formula": "Ta3Al2C", "space_group": "P4_132", "property": "dilute substitutional solute", "of": {"solute": "Pd"}, "method": {"name": "r²SCAN supercell, relaxed in a fixed cell and corrected for its strain", "program": "dft", "known_error": "In pure non-magnetic metals, plain r²SCAN missed 22 measured heats of solution by 0.13 eV on average and up to 0.5, 32 changes of volume by 0.6 Å³ and up to 3.8, with transition metals' the worst, and 18 bindings with a vacancy by 0.07 eV and up to 0.2, and all three heats at saturation were 0.3 to 0.7 eV too high; no compound was checked."}, "notes": ["One atom of Pd took the place of one of Al or Ta or C in a supercell of 48 atoms that repeats every 10.0 Å, and the atoms were relaxed in the fixed cell. Each of three unlike sites was calculated.", "The values leave out spin–orbit coupling."], "structure": {"cell": {"a": 7.059}, "sites": [["Ta", "12d", 0.125, 0.2049, 0.4549], ["Al", "8c", 0.0704, 0.0704, 0.0704], ["C", "4a", 0.375, 0.375, 0.375]], "relaxed_in": "r²SCAN", "starting_structure": "a calculated one from the Materials Project"}, "values": {"replaces": "Al", "heat_of_solution_from_its_element_eV": -1.22, "chemical_potential_of_the_replaced_atom_for_that_heat_from_its_element_eV": -0.42, "heat_of_solution_at_saturation_eV": 0.52, "change_of_volume_Å3_per_solute_atom": 0.3}, "ground_state": {"method": "r²SCAN", "program": "dft", "energy_above_hull_meV_per_atom": 0, "magnetic_order": "none"}, "notes_on_the_results": {"notes": ["Its heat of solution on Al is −1.22 eV, counted from fcc Pd (space group Fm-3m, ferromagnetic in r²SCAN, unlike the real metal; the moments lower that metal by about 10 meV per Pd atom), so dissolving it gives off heat. That is for the growth of the host that favours the solute most, with a chemical potential, counted from the element at 0 K, of −0.42 eV for Al, in equilibrium with solid Ta₂Al from the Materials Project and solid Ta₂C from the Materials Project. The heat would be 1.32 eV on Ta and 3.71 eV on C, in the growth that favours each. So those differences needn't be site preferences. The Pd prefers the site of Al to that of Ta by 2.60 eV where the host is grown poorest in Al, the site of Al to that of Ta by 2.51 eV where it is poorest in Ta, and the site of Al to that of Ta by 2.58 eV where it is poorest in C. At saturation the heat on Al is 0.52 eV, with chemical potentials, counted from the elements at 0 K, of −1.74 eV for Pd and −0.42 eV for Al, in equilibrium with solid Ta₂Al from the Materials Project, solid Ta₂C from the Materials Project and solid Ta₃PdAl₂C (structure by analogy). That heat depends on how stable solid Ta₃PdAl₂C really is, for which only a predicted structure was used. The higher the heat at saturation, the less dissolves.", "With the Pd on Al, relaxing moves the nearest atoms: 3 Al by 0.09 Å inwards; 9 Ta by 0.02 Å outwards on average. The Pd stays on the site, and as nearest neighbours has 3 Al at 2.52 Å and 9 Ta at 2.94 to 3.04 Å. By the cell's stress and the host's bulk modulus, each atom of Pd would swell the crystal by 0.3 Å³, or 2% of a mean atom's volume. The Pd has next to no moment.", "On Ta the Pd would change the volume by −1.6 Å³, and has 2 C at 2.20 Å. On C it would change the volume by +23.1 Å³, and has 6 Ta at 2.46 Å.", "No site between the atoms was calculated. Each cell was relaxed again after the Pd had been pushed 0.3 Å off its place, so that no symmetry could hold it. That gained no more than 0.02 eV. A lower form may still have been missed. Zero-point motion and the entropy of vibrations are left out."]}, "run_times": {"this_property": ["Choice of a supercell: 2 s on 16 vCPUs (AMD EPYC).", "r²SCAN single point (24 atoms, 432 k-points): 13 s on 16 vCPUs (AMD EPYC).", "r²SCAN single point, 8 runs: from 11 s (24 atoms, 432 k-points) to 96 s (48 atoms, 6×6×6 k-mesh) on 16 vCPUs (AMD EPYC), summing to 5.6 min.", "r²SCAN relaxation in a fixed cell, 9 runs (48 atoms, 3×3×3 k-mesh): from 19 s (4 steps) to 51 s (6 steps) on 16 vCPUs (AMD EPYC), summing to 5.1 min.", "Together these used 2.9 vCPU-hours.", "Its runs, timed or not, include those on the perfect crystal, but not any shared ones behind its elements' energies and its competing phases."]}}